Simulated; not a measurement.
{"material": "Pm-3n Mo₃Si(110) on I4/mmm SrGa₄(101)", "family": "joints between two conductors", "design": {"substrate": "SrGa4", "film": "Mo3Si", "fit": 1}, "method": "One abrupt interface between two stoichiometric slabs in vacuum, at 0 K, with the film strained to the substrate. Indices are on the axes of each space group's standard setting. Each crystal was relaxed beforehand in r²SCAN+rVV10 in VASP. The learned potential PET-MAD ranked its faces and endings, and with D3 chose the arrangement, and but for magnetic metals and some other magnets set the film's thinning and inner displacements and each slab's far face, which DFT holds as they are. r²SCAN+rVV10 in our DFT code (PAW, 480 eV, dipole correction) relaxed up to 6 Å on each side of the interface, and the same atoms of each slab alone, for up to three pairs of endings. The values are those of the pair with the highest work of separation less the cost of its two cuts, which is the potential's less what the bare slabs gain in DFT.", "check_against_measurements": {"summary": "The works were compared with published values for 30 pairs. The 6 pairs of solid elements, whose values rest on estimated surface energies, were 0.27 J/m² off (root mean square), but the 24 of a metal on a carbide, nitride or boride, mostly measured as liquid drops and then raised by 28% (the median by which the solid metals' calculated surface energies exceed their liquids' measured surface tensions), were 1.3 J/m² too high on average, and their differences hardly beat predicting none (1.15 against 1.26 J/m²). The work functions of 41 faces, nearly all of elements, were 0.31 eV off, and 0.11 eV too low on average. Works between other compounds, and the distance, are unchecked. About a fifth of the library was added after this comparison: most of its magnets, ordered alloys and semimetals, every crystal of over 24 atoms, and those with Pr, Nd or a noble gas.", "properties": {"work of separation": {"bar": "missed, with an error in a change of 1.18 J/m², against a bar of 0.45 and 1.44 for predicting no change", "least_change_taken_as_resolved": "1.45 J/m²"}, "contact potential": {"bar": "missed, with an error in a change of 0.41 eV, against a bar of 0.30 and 0.82 for predicting no change", "least_change_taken_as_resolved": "0.45 eV"}}}, "warnings": ["Nothing tests how far the two crystals would react in time, or whether this interface could be grown. Other faces, endings or oxygen contents can give very different values."], "caution": "Some of these results are doubtful; see the notes after them.", "substrate": {"formula": "SrGa4", "space_group": "I4/mmm", "lattice_lengths_A": [4.405, 4.405, 10.643], "face": "(101)", "cells_in_the_ending": 1, "outer_planes_before_relaxing": "Ga, Ga at 0.5 Å, Ga at 1.5 Å, Ga at 2.0 Å", "on_the_relaxed_bare_face": "each element's outermost atom lies at a depth of 0.0 Å for Ga and 3.0 Å for Sr", "bare_work_function_eV": 4.51}, "film": {"formula": "Mo3Si", "space_group": "Pm-3n", "lattice_lengths_A": [4.884, 4.884, 4.884], "face": "(110)", "cells_in_the_ending": 1, "outer_planes_before_relaxing": "Mo₂, Mo₂ at 0.9 Å, Mo₂ at 1.7 Å, Si₂ at 2.6 Å", "on_the_relaxed_bare_face": "each element's outermost atom lies at a depth of 0.0 Å for Mo and 2.5 Å for Si", "note": "The lattice lengths are the unstrained crystal's, and the bare levels the strained film's.", "bare_work_function_eV": 4.0}, "fit": "3 cells of Mo₃Si(110) on 4 of SrGa₄(101), with [1-11] along [010], in 101.5 Å² and 156 atoms; the film is strained by +4.1% and −3.7% in the plane and −0.1% along its normal", "values": {"work_of_separation_J_per_m2": 3.88, "shortest_distance_across_A": 2.55, "contact_potential_eV": -0.5}, "standard_errors": {}, "definitions": {"work_of_separation_J_per_m2": "The energy to part the interface into two relaxed slabs, with the film still strained.", "shortest_distance_across_A": "The shortest distance between an atom of the substrate and one of the film.", "contact_potential_eV": "The film's work function less the substrate's, on the bare faces that join."}, "search": ["the learned potential PET-MAD, with D3's dispersion, relaxed 96 placings of 9 pairs of endings, and has a work of separation of 4.08 J/m² for this one", "SrGa₄ ends, before relaxing and in one cell of its face, in Ga, Ga at 0.5 Å, Ga at 1.5 Å, Ga at 2.0 Å", "Mo₃Si ends, before relaxing and in one cell of its face, in Mo₂, Mo₂ at 0.9 Å, Mo₂ at 1.7 Å, Si₂ at 2.6 Å"], "other_endings": ["in the same DFT with SrGa₄ ending in Ga, Ga at 0.5 Å, Sr at 1.6 Å, Ga at 2.6 Å, which ranks 0.59 J/m² behind: contact potential −0.10 eV and work of separation 3.37 J/m², with a bare work function of 4.11 eV for SrGa₄ and Mo–Ga nearest across (its joined cell's furthest atom, of Ga, moved 1.55 Å; less sure, for a rearranged joined cell)", "in the same DFT with SrGa₄ ending in Ga, Ga at 0.5 Å, Sr at 1.6 Å, Ga at 2.6 Å and Mo₃Si ending in Si, Mo₂ at 0.9 Å, Mo₂ at 1.7 Å, Mo₂ at 2.6 Å (the cut goes through a plane of Si₂, and leaves it partly filled, with Si), which ranks 1.04 J/m² behind: contact potential +0.54 eV and work of separation 2.89 J/m², with a bare work function of 4.11 eV for SrGa₄, a bare work function of 4.64 eV for Mo₃Si and Si–Ga nearest across (its joined cell's furthest atom, of Ga, moved 2.12 Å; less sure, for a rearranged joined cell)"], "bonding": "shortest distance across 2.55 Å (Mo–Ga, the film's atom first); contacts within 1.17 times their covalent radii and 0.7 Å of both atoms' shortest: Mo–Ga 52.2 per nm² at 2.55–3.18 Å", "structure": {"cell_A": [[-8.81, 0.0, 0.0], [0.0, -11.518, 0.0], [0.0, 0.0, 38.4]], "symbols": "Sr Ga Ga Ga Ga Sr Ga Ga Ga Ga Sr Ga Ga Ga Ga Sr Ga Ga Ga Ga Sr Ga Ga Ga Ga Sr Ga Ga Ga Ga Sr Ga Ga Ga Ga Sr Ga Ga Ga Ga Sr Ga Ga Ga Ga Sr Ga Ga Ga Ga Sr Ga Ga Ga Ga Sr Ga Ga Ga Ga Si Si Mo Mo Mo Mo Mo Mo Si Si Mo Mo Mo Mo Mo Mo Si Si Mo Mo Mo Mo Mo Mo Si Si Mo Mo Mo Mo Mo Mo Si Si Mo Mo Mo Mo Mo Mo Si Si Mo Mo Mo Mo Mo Mo Si Si Mo Mo Mo Mo Mo Mo Si Si Mo Mo Mo Mo Mo Mo Si Si Mo Mo Mo Mo Mo Mo Si Si Mo Mo Mo Mo Mo Mo Si Si Mo Mo Mo Mo Mo Mo Si Si Mo Mo Mo Mo Mo Mo", "substrate_atoms": 60, "positions_from_the_learned_potential_A": [[-4.41, -5.2, 6.94], [-4.41, -1.83, 7.49], [-2.2, -3.03, 8.17], [-2.21, -5.43, 9.24], [-2.21, -1.0, 9.79], [-4.41, -3.39, 10.79], [-4.41, -0.07, 11.83], [-2.2, -1.37, 12.37], [-2.17, -3.64, 13.5], [-4.37, -4.97, 13.81], [-4.32, -1.65, 14.93], [-2.05, -3.91, 16.24], [-4.6, -5.76, 16.22], [-0.89, -0.39, 17.95], [-3.86, -4.17, 18.01], [-2.21, -10.95, 6.94], [-2.2, -7.59, 7.49], [-0.0, -8.79, 8.17], [-0.0, -11.19, 9.24], [-0.0, -6.76, 9.79], [-2.21, -9.15, 10.79], [-2.2, -5.83, 11.83], [-8.81, -7.13, 12.37], [-0.04, -9.56, 13.36], [-2.25, -10.79, 14.17], [-2.15, -7.36, 14.7], [-0.23, -10.06, 16.03], [-2.98, -10.77, 16.99], [-0.19, -7.85, 17.15], [-2.54, -8.03, 18.02], [-0.0, -5.2, 6.94], [-0.0, -1.83, 7.49], [-6.61, -3.03, 8.17], [-6.61, -5.43, 9.24], [-6.61, -1.0, 9.79], [-0.0, -3.39, 10.79], [-0.0, -0.07, 11.83], [-6.61, -1.37, 12.37], [-6.57, -3.66, 13.21], [-8.79, -4.93, 13.72], [-8.68, -1.7, 15.14], [-6.64, -4.4, 15.58], [-0.06, -5.59, 16.18], [-5.92, -2.83, 17.32], [-8.28, -4.04, 18.0], [-6.61, -10.95, 6.94], [-6.61, -7.59, 7.49], [-4.41, -8.79, 8.17], [-4.41, -11.19, 9.24], [-4.41, -6.76, 9.79], [-6.61, -9.15, 10.79], [-6.61, -5.83, 11.83], [-4.41, -7.13, 12.37], [-4.35, -9.46, 13.48], [-6.56, -10.73, 13.87], [-6.76, -7.51, 14.65], [-6.28, -10.32, 16.38], [-5.37, -0.44, 17.97], [-4.51, -8.34, 16.44], [-6.7, -7.99, 18.02], [-5.31, -0.38, 31.45], [-1.08, -0.32, 31.46], [-3.29, -10.37, 30.86], [-0.17, -9.52, 30.86], [-7.61, -0.35, 29.94], [-0.26, -2.27, 29.92], [-1.8, -11.34, 29.07], [-1.66, -8.56, 29.06], [-8.33, -9.95, 28.25], [-6.88, -2.27, 28.25], [-0.26, -0.83, 27.39], [-6.14, -11.39, 27.39], [-1.73, -9.95, 26.52], [-3.2, -0.35, 26.53], [-7.61, -1.8, 25.66], [-7.61, -10.43, 25.66], [-5.4, -0.36, 24.8], [-1.0, -0.36, 24.8], [-3.2, -10.43, 23.95], [-0.27, -9.47, 23.95], [-7.61, -0.35, 23.08], [-0.26, -2.28, 23.09], [-1.75, -11.39, 22.24], [-1.74, -8.5, 22.24], [-8.31, -9.97, 21.37], [-6.87, -2.27, 21.39], [-0.25, -0.83, 20.54], [-6.18, -11.36, 20.47], [-1.71, -9.96, 19.75], [-3.18, -0.37, 19.71], [-7.55, -1.75, 18.9], [-7.74, -10.36, 18.69], [-8.25, -4.22, 31.45], [-4.02, -4.16, 31.46], [-6.23, -2.7, 30.86], [-3.1, -1.84, 30.86], [-1.73, -4.19, 29.94], [-3.2, -6.11, 29.92], [-4.74, -3.66, 29.07], [-4.6, -0.88, 29.06], [-2.46, -2.27, 28.25], [-1.01, -6.11, 28.25], [-3.2, -4.67, 27.39], [-0.27, -3.71, 27.39], [-4.67, -2.27, 26.52], [-6.14, -4.19, 26.53], [-1.73, -5.64, 25.66], [-1.73, -2.75, 25.66], [-8.34, -4.19, 24.8], [-3.94, -4.19, 24.8], [-6.13, -2.76, 23.94], [-3.21, -1.8, 23.94], [-1.73, -4.2, 23.07], [-3.2, -6.12, 23.09], [-4.64, -3.73, 22.22], [-4.67, -0.83, 22.22], [-2.45, -2.29, 21.35], [-1.02, -6.09, 21.35], [-3.13, -4.72, 20.45], [-0.32, -3.67, 20.47], [-4.65, -2.29, 19.76], [-6.12, -4.21, 19.76], [-1.48, -5.71, 18.64], [-1.82, -2.68, 18.71], [-2.37, -8.06, 31.45], [-6.96, -8.0, 31.46], [-0.35, -6.53, 30.86], [-6.04, -5.68, 30.86], [-4.67, -8.03, 29.94], [-6.14, -9.95, 29.92], [-7.68, -7.5, 29.07], [-7.53, -4.72, 29.06], [-5.39, -6.11, 28.25], [-3.94, -9.95, 28.25], [-6.13, -8.51, 27.39], [-3.2, -7.55, 27.39], [-7.6, -6.11, 26.52], [-0.26, -8.03, 26.53], [-4.67, -9.47, 25.66], [-4.67, -6.59, 25.66], [-2.47, -8.03, 24.8], [-6.87, -8.03, 24.8], [-0.26, -6.59, 23.95], [-6.15, -5.63, 23.94], [-4.66, -8.04, 23.08], [-6.13, -9.95, 23.1], [-7.6, -7.56, 22.24], [-7.62, -4.67, 22.22], [-5.38, -6.13, 21.38], [-3.93, -9.95, 21.36], [-6.1, -8.55, 20.52], [-3.23, -7.53, 20.5], [-7.61, -6.1, 19.76], [-0.26, -8.04, 19.81], [-4.56, -9.58, 18.78], [-4.78, -6.51, 18.78]], "relaxed_positions_A": [[-4.41, -5.2, 6.94], [-4.41, -1.83, 7.49], [-2.2, -3.03, 8.17], [-2.21, -5.43, 9.24], [-2.21, -1.0, 9.79], [-4.41, -3.39, 10.79], [-4.41, -0.07, 11.83], [-2.2, -1.37, 12.37], [-2.15, -3.64, 13.46], [-4.34, -4.98, 13.82], [-4.34, -1.69, 14.91], [-2.04, -3.88, 16.29], [-4.57, -5.75, 16.26], [-0.9, -0.36, 18.0], [-3.85, -4.17, 18.07], [-2.21, -10.95, 6.94], [-2.2, -7.59, 7.49], [-0.0, -8.79, 8.17], [-0.0, -11.19, 9.24], [-0.0, -6.76, 9.79], [-2.21, -9.15, 10.79], [-2.2, -5.83, 11.83], [-8.81, -7.13, 12.37], [-0.05, -9.57, 13.38], [-2.28, -10.8, 14.19], [-2.16, -7.37, 14.72], [-0.26, -10.06, 16.09], [-2.94, -10.69, 17.01], [-0.19, -7.82, 17.15], [-2.52, -8.05, 18.08], [-0.0, -5.2, 6.94], [-0.0, -1.83, 7.49], [-6.61, -3.03, 8.17], [-6.61, -5.43, 9.24], [-6.61, -1.0, 9.79], [-0.0, -3.39, 10.79], [-0.0, -0.07, 11.83], [-6.61, -1.37, 12.37], [-6.55, -3.67, 13.24], [-8.79, -4.92, 13.74], [-8.67, -1.69, 15.15], [-6.64, -4.39, 15.64], [-0.09, -5.56, 16.19], [-5.91, -2.85, 17.39], [-8.24, -4.08, 18.04], [-6.61, -10.95, 6.94], [-6.61, -7.59, 7.49], [-4.41, -8.79, 8.17], [-4.41, -11.19, 9.24], [-4.41, -6.76, 9.79], [-6.61, -9.15, 10.79], [-6.61, -5.83, 11.83], [-4.41, -7.13, 12.37], [-4.38, -9.47, 13.38], [-6.56, -10.71, 13.94], [-6.74, -7.46, 14.65], [-6.32, -10.28, 16.45], [-5.4, -0.45, 18.02], [-4.54, -8.33, 16.5], [-6.72, -7.98, 18.07], [-5.29, -0.38, 31.52], [-1.07, -0.32, 31.53], [-3.27, -10.37, 30.93], [-0.15, -9.52, 30.93], [-7.59, -0.35, 30.01], [-0.25, -2.27, 29.99], [-1.79, -11.34, 29.14], [-1.64, -8.56, 29.14], [-8.31, -9.95, 28.32], [-6.86, -2.27, 28.32], [-0.24, -0.83, 27.46], [-6.12, -11.39, 27.46], [-1.71, -9.95, 26.59], [-3.18, -0.36, 26.6], [-7.59, -1.8, 25.73], [-7.59, -10.43, 25.73], [-5.39, -0.36, 24.87], [-0.98, -0.36, 24.87], [-3.18, -10.43, 24.01], [-0.26, -9.48, 24.01], [-7.59, -0.36, 23.14], [-0.24, -2.27, 23.18], [-1.74, -11.4, 22.32], [-1.73, -8.5, 22.31], [-8.28, -9.96, 21.43], [-6.86, -2.27, 21.43], [-0.25, -0.82, 20.62], [-6.17, -11.35, 20.54], [-1.7, -9.97, 19.85], [-3.15, -0.38, 19.73], [-7.59, -1.74, 18.96], [-7.7, -10.38, 18.77], [-8.23, -4.22, 31.52], [-4.0, -4.16, 31.53], [-6.21, -2.7, 30.93], [-3.08, -1.84, 30.93], [-1.71, -4.19, 30.01], [-3.18, -6.11, 29.99], [-4.72, -3.66, 29.14], [-4.58, -0.88, 29.14], [-2.44, -2.27, 28.32], [-0.99, -6.11, 28.32], [-3.18, -4.67, 27.46], [-0.25, -3.71, 27.46], [-4.65, -2.27, 26.59], [-6.12, -4.19, 26.6], [-1.72, -5.64, 25.73], [-1.72, -2.75, 25.73], [-8.32, -4.2, 24.87], [-3.92, -4.2, 24.87], [-6.11, -2.75, 23.99], [-3.19, -1.8, 23.99], [-1.71, -4.19, 23.14], [-3.17, -6.12, 23.17], [-4.61, -3.74, 22.29], [-4.66, -0.82, 22.3], [-2.43, -2.29, 21.42], [-1.01, -6.1, 21.41], [-3.09, -4.72, 20.51], [-0.3, -3.68, 20.53], [-4.62, -2.28, 19.83], [-6.09, -4.23, 19.82], [-1.49, -5.7, 18.7], [-1.76, -2.7, 18.78], [-2.36, -8.06, 31.52], [-6.94, -8.0, 31.53], [-0.34, -6.54, 30.93], [-6.02, -5.68, 30.93], [-4.65, -8.03, 30.01], [-6.12, -9.95, 29.99], [-7.66, -7.5, 29.14], [-7.51, -4.72, 29.14], [-5.37, -6.11, 28.32], [-3.92, -9.95, 28.32], [-6.12, -8.51, 27.46], [-3.19, -7.55, 27.46], [-7.59, -6.11, 26.59], [-0.24, -8.03, 26.6], [-4.65, -9.48, 25.73], [-4.65, -6.59, 25.73], [-2.45, -8.03, 24.87], [-6.85, -8.04, 24.87], [-0.24, -6.59, 24.0], [-6.13, -5.64, 24.0], [-4.65, -8.04, 23.15], [-6.12, -9.95, 23.18], [-7.58, -7.57, 22.31], [-7.59, -4.66, 22.29], [-5.34, -6.14, 21.45], [-3.94, -9.96, 21.42], [-6.07, -8.54, 20.58], [-3.22, -7.54, 20.56], [-7.58, -6.1, 19.85], [-0.22, -8.05, 19.83], [-4.57, -9.58, 18.84], [-4.74, -6.53, 18.83]], "largest_force_eV_per_A": 0.037}, "notes_on_the_results": {"warnings": ["The joined cell has rearranged, moving an atom of Ga in SrGa₄ by 2.2 Å, and another search could end elsewhere.", "The crystals have begun to react or mix, and the values include that. These atoms have lost at least half of their shortest bonds to their own crystal, and are bonded to the other: 1 Ga of SrGa₄ (from Ga to Mo)."]}, "run_times": ["structure search with the learned potential PET-MAD and D3 (156 atoms): 623 s on 16 vCPUs (AMD EPYC).", "r²SCAN+rVV10 relaxation of a slab in our DFT code, 7 runs (60 to 156 atoms): 75 to 582 s each on 16 vCPUs (Intel Xeon).", "r²SCAN+rVV10 single point of a slab in our DFT code, 3 runs (156 atoms): 172 to 311 s each on 60 vCPUs (AMD EPYC, Intel Xeon).", "r²SCAN+rVV10 single point of a slab in our DFT code, 4 runs (60 to 96 atoms): 57 to 218 s each on 16 vCPUs (AMD EPYC, Intel Xeon)."]}